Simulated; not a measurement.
{"formula": "ScSbS3", "space_group": "P2_1/m", "property": "Seebeck coefficient against doping and temperature", "of": {"carriers": "electrons"}, "method": {"name": "Boltzmann equation at a constant relaxation time, on HSE06's bands with spin–orbit coupling, as our own script fitted them to its levels and r²SCAN's", "program": "The DFT code and BoltzTraP2 26.3.1", "known_error": "In our tests on 16 doped crystals with gaps under 1 eV in r²SCAN, it missed 66 measured coefficients by 20 μV/K in the median, and nine in ten by under 70. Our checks add no k-points between the lines that a note describes, so a value can occasionally be off by several times what they show, above all where many bands cross near an edge, as in a supercell."}, "notes": ["Each mass is that of one parabolic band with as many electrons and the same conductivity or Seebeck coefficient.", "While one sign of carrier conducts, the coefficient depends on how the relaxation time changes with energy, and not on its length. The second set of values has scattering in proportion to the density of states, which in doped crystals missed measurements by more, nearly always falling short, and sometimes had the wrong sign.", "The highest power factor is sought among the dopings of 10¹⁷ to 10²¹ per cm³ that give the coefficient the carriers' own sign, and leave the Fermi level within 0.5 eV of the gap.", "Doping only moves the Fermi level in the static crystal's bands, which is crude at 10²¹ per cm³. Phonon drag and polarons are left out, and whether the crystal can be so doped or so heated isn't calculated.", "The remaining notes are on the crystal's structure and ground state.", "Without spin–orbit coupling, a narrow gap in r²SCAN+rVV10 of a compound of Sb, Te, Hg or Tl can be too wide as well as too narrow."], "caution": "Some of these results are doubtful; see the notes after them.", "structure": {"cell": {"a": 6.814, "b": 3.745, "c": 9.112, "beta": 90.61}, "sites": [["Sc", "2e", 0.068, 0.25, 0.1784], ["Sb", "2e", 0.4193, 0.25, 0.8013], ["S", "2e", 0.0942, 0.25, 0.6704], ["S", "2e", 0.4033, 0.25, 0.3361], ["S", "2e", 0.7871, 0.25, 0.9872]], "relaxed_in": "r²SCAN+rVV10", "starting_structure": "a calculated one from the Alexandria database"}, "values": {"net_doping_per_cm3": [1e+18, 1e+19, 1e+20, 1e+21], "seebeck_coefficient_microvolt_per_K": {"300 K": [-507, -312, -135, -24], "600 K": [-591, -393, -201, -51], "900 K": [-636, -439, -244, -82]}, "seebeck_coefficient_with_scattering_by_density_of_states_microvolt_per_K": {"300 K": [-453, -260, -103, 7], "600 K": [-552, -356, -172, -1], "900 K": [-596, -401, -208, -20]}, "seebeck_coefficient_by_axis_microvolt_per_K": {"best conducting": {"300 K": [-512, -316, -138, -23], "600 K": [-594, -397, -203, -48], "900 K": [-637, -440, -244, -74]}, "second": {"300 K": [-504, -309, -133, -22], "600 K": [-590, -392, -200, -58], "900 K": [-637, -443, -249, -106]}, "third": {"300 K": [-462, -265, -73, null], "600 K": [-526, -327, -134, -98], "900 K": [-574, -387, -199, -129]}}, "conductivity_over_relaxation_time_1e18_per_ohm_m_s": {"300 K": [0.038, 0.38, 3.7, 29], "600 K": [0.036, 0.36, 3.5, 27], "900 K": [0.033, 0.33, 3.2, 25]}, "conductivity_over_relaxation_time_by_axis_1e18_per_ohm_m_s": {"best conducting": {"300 K": [0.085, 0.85, 8.4, 69], "600 K": [0.082, 0.82, 8.1, 64], "900 K": [0.077, 0.76, 7.5, 57]}, "second": {"300 K": [0.023, 0.23, 2.2, 17], "600 K": [0.021, 0.21, 2.1, 16], "900 K": [0.02, 0.2, 1.9, 16]}, "third": {"300 K": [0.0064, 0.061, 0.43, null], "600 K": [0.0037, 0.036, 0.28, 1.3], "900 K": [0.0026, 0.025, 0.22, 1.3]}}, "undoped_seebeck_coefficient_microvolt_per_K": {"600 K": 119, "900 K": 76}, "undoped_seebeck_coefficient_with_scattering_by_density_of_states_microvolt_per_K": {"600 K": 532, "900 K": 336}, "undoped_seebeck_coefficient_by_axis_microvolt_per_K": {"best conducting": {"600 K": -647, "900 K": -409}, "second": {"600 K": 701, "900 K": 484}, "third": {"600 K": 953, "900 K": 680}}, "undoped_conductivity_over_relaxation_time_1e18_per_ohm_m_s": {"600 K": 1.5e-05, "900 K": 0.0018}, "undoped_conductivity_over_relaxation_time_by_axis_1e18_per_ohm_m_s": {"best conducting": {"600 K": 2.1e-05, "900 K": 0.0026}, "second": {"600 K": 1.9e-05, "900 K": 0.0022}, "third": {"600 K": 6.5e-06, "900 K": 0.00065}}, "undoped_carriers_of_each_sign_per_cm3": {"600 K": 190000000000000.0, "900 K": 2.5e+16}, "fermi_level_above_the_conduction_band_bottom_eV": {"300 K": [-0.09, -0.02, 0.06, 0.33], "600 K": [-0.23, -0.11, 0.03, 0.31], "900 K": [-0.39, -0.21, -0.02, 0.28]}, "conductivity_mass_in_electron_masses": {"300 K": [0.74, 0.74, 0.77, 0.97], "600 K": [0.79, 0.79, 0.81, 1.0], "900 K": [0.86, 0.86, 0.88, 1.1]}, "seebeck_mass_in_electron_masses": {"300 K": [1.1, 1.1, 1.1, 0.79], "600 K": [1.1, 1.1, 1.0, 0.86], "900 K": [1.0, 1.0, 1.0, 0.95]}, "highest_power_factor_over_relaxation_time_1e10_W_per_m_K2_s": {"300 K": 6.7, "600 K": 15, "900 K": 22}, "doping_at_that_power_factor_per_cm3": {"300 K": 9e+19, "600 K": 2e+20, "900 K": 3e+20}, "seebeck_coefficient_at_that_power_factor_microvolt_per_K": {"300 K": -143, "600 K": -162, "900 K": -164}, "gap_of_these_bands_eV": 1.31}, "ground_state": {"method": "r²SCAN+rVV10", "program": "dft", "energy_above_hull_meV_per_atom": 48, "magnetic_order": "none"}, "notes_on_the_results": {"notes": ["The bands are r²SCAN's, corrected by a fit to HSE06's own levels at 51 k-points. Near the edges the fit misses a point that is left out of it by about 4 meV, on average.", "The bands have a gap of 1.31 eV, against a gap of 0.89 eV in r²SCAN with spin–orbit coupling.", "Within 0.3 eV of their bottom, the conduction bands have minima at Γ (one valley).", "The sums count the calculated bands' states within 1.2 eV of the band edges, with BoltzTraP2's limit on the Fermi function's argument (fd._FD_XMAX) set to 60. For the second set, our script finds the mean squared velocity at each energy in bins of 0.005 meV, on up to eight randomly shifted k-meshes.", "BoltzTraP2 interpolated the bands from 700 k-points that symmetry leaves distinct, and misses further points near the edges by about 1 meV. The crystal's lattice planes lie up to 9.1 Å apart, so each k-point near a band edge was put on a line of 12 across the zone, at right angles to those planes. As a check, the sums were repeated with lines of half as many, and with a Fourier series that is smoother from one line to the next, each time with other random shifts. That changes the given tables of Seebeck coefficients and conductivities by 1% or less, with a coefficient's size taken as at least 86 μV/K and at most 500. The values along an axis are null wherever it conducts under 2% as well as the best, since the fit's errors of a few meV can exceed the bands' own dispersion along it.", "The undoped values hang on the gap, and the coefficient above all on the assumption that electrons and holes have the same relaxation time. At 600 and 900 K they hold only for a perfect crystal, since a real one's defects can outnumber so few carriers. At 300 K so few carriers cross the gap that they aren't given.", "The values without an axis are for grains of all orientations side by side. In so low a symmetry the axes are the conductivity's principal ones, which are found anew at each doping and temperature. It can conduct under 5% as well along the third as it does at best, so the coefficient there is of little use, and a few carriers of the other sign can set it."]}, "run_times": {"this_property": ["r²SCAN single point, 2 runs (10 atoms): 8 s (36 k-points) and 8 s (168 k-points) on 4 vCPUs (Intel Xeon).", "r²SCAN single point with band energies (10 atoms, 108 k-points, bands at 158 k-points): 21 s on 4 vCPUs (Intel Xeon 6975P-C).", "r²SCAN single point with band energies (10 atoms, 108 k-points, bands at 10 k-points): 4 s on 16 vCPUs (AMD EPYC).", "r²SCAN+SOC single point with band energies, 9 runs (10 atoms, 96 k-points): from 10 s (bands at 8 k-points) to 2.2 min (bands at 111 k-points) on 16 vCPUs, summing to 6.3 min.", "Gaussian-process model of a hybrid's correction to the bands, 3 runs: 1 to 2 s each on 4 vCPUs (AMD EPYC), summing to 4 s.", "HSE06+SOC single point with band energies, 2 runs (10 atoms, 18 k-points, light settings): 2.5 min (bands at 19 k-points) and 2.5 min (bands at 24 k-points) on 16 vCPUs (AMD EPYC).", "BoltzTraP2, band interpolation and Boltzmann transport, 3 runs (10 atoms, 6 bands): from 12 s (541 irreducible k-points) to 16 s (700 irreducible k-points) on 4 vCPUs (AMD EPYC), summing to 41 s.", "BoltzTraP2, band interpolation and search for valleys (10 atoms, 6 bands, 373 irreducible k-points): 4 s on 4 vCPUs (AMD EPYC).", "Together these used 3.1 vCPU-hours."]}}